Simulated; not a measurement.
{"formula": "PbF2", "space_group": "Fm-3m", "property": "the optical frequencies, with the atoms that move in each", "method": {"name": "lattice dynamics at Γ, starting from the crystal as relaxed in LDA", "program": "our DFT code", "run_in": "LDA", "as_run": ["Our DFT code calculated the vibrations at Γ by perturbation theory in LDA, for the relaxed crystal."], "in_general": "The harmonic frequencies at the zone centre of the primitive cell are calculated in the ground state's own method and magnetic order, for a metal or an insulator. They leave out the longitudinal shift, anharmonicity and the rest of the zone, so they can't show that a crystal is stable. Against 15 or more crystals' measurements, r²SCAN's and HSE06's highest frequency was typically 2 or 3% off, more if soft. Our DFT code gives the force constants, or VASP the forces on displaced atoms, from which our own scripts take them. The scripts impose the crystal's symmetry and the acoustic sum rule, and find the modes."}, "notes": ["Our DFT code calculated the vibrations at Γ by perturbation theory in LDA, for the relaxed crystal."], "values": {"lowest_optical_vibration_at_Γ_in_cm⁻¹": 126, "highest_vibration_at_Γ_without_the_longitudinal_shift_in_cm⁻¹": 260}, "structure": {"cell": {"a": 5.812}, "sites": [["Pb", "4a", 0, 0, 0], ["F", "8c", 0.25, 0.25, 0.25]], "relaxed_in": "LDA", "starting_structure": "a measured one from the Crystallography Open Database"}, "notes_on_the_results": {"notes": ["Optical vibrations at Γ in cm⁻¹, each with the element that has the largest share of its kinetic energy: 126 (×3, 85% F), 260 (×3, 100% F). In a polar crystal these are the transverse frequencies.", "Each element's frequency in cm⁻¹, if one of its atoms moved in every primitive cell, all in step, with the other atoms held, as a root mean square over sites and directions: Pb 49 and F 201. The root mean square of all the frequencies at Γ, with the three acoustic ones as zero, is 167 cm⁻¹."]}, "run_times": {"this_calculation": ["Our DFT code, LDA DFPT Γ-point phonons with their ground state (3 atoms, 6×6×6 k-mesh): 3 s on 4 vCPUs (Intel Xeon)."]}}